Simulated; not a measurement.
{"formula": "SrCa7Mn5Ti3O24", "space_group": "Cm", "property": "magnetic ground state among collinear orders", "method": {"name": "r²SCAN+U (U = 1.7 eV on Mn and 1.4 eV on Ti)", "program": "dft", "known_error": "On oxides and halides with a U in our tests, it told rightly whether a magnet has a net moment or is an antiferromagnet in 158 of 184, missed measured ordered moments by 0.3 μB on average, and gave an order to 10 of 11 that really have none. Its competing phases and elements may have used any of our builds. Put on one zero, their energies agreed within 0.13 meV per atom in nine of ten, but about one magnetic run in fifty ended in another state."}, "notes": ["The moments are spins alone, and a site's is that within a sphere whose radius is about 0.4 of its atom's shortest bond.", "A label such as Mn1 counts that element's sites, in the structure's order.", "In our tests on oxides, the gap in r²SCAN with a U missed measured ones by 0.5 eV on average, and was about as often too wide as too narrow."], "caution": "Some of these results are doubtful; see the notes after them.", "values": {"magnetic_order": "ferrimagnetic", "kind_of_order_is_decided_in_this_method": false, "net_moment_μB_per_formula_unit": 3.0, "magnetisation_T": 0.081, "site_moments_μB": {"Mn1": 2.53, "Mn2": 2.58, "Mn3": 2.55, "Mn4": -2.53}, "list_of_orders": [{"order": "the ground state's order (spins opposed in none of the Mn2–Mn3 pairs at 3.74 Å, all of the Mn1–Mn4 pairs at 3.76 Å, all of the Mn2–Mn4 pairs at 3.77 Å, none of the Mn2–Mn3 pairs at 3.77 Å and all of the Mn2–Mn4 pairs at 3.81 Å)", "energy_meV_per_magnetic_atom": -15.6}, {"order": "spins opposed in none of the Mn2–Mn3 pairs at 3.74 Å, all of the Mn1–Mn4 pairs at 3.76 Å, all of the Mn2–Mn4 pairs at 3.77 Å, all of the Mn2–Mn3 pairs at 3.77 Å and all of the Mn2–Mn4 pairs at 3.81 Å", "energy_meV_per_magnetic_atom": -14.6}, {"order": "spins opposed in all of the Mn2–Mn3 pairs at 3.74 Å, all of the Mn1–Mn4 pairs at 3.76 Å, all of the Mn2–Mn4 pairs at 3.77 Å, all of the Mn2–Mn3 pairs at 3.77 Å and all of the Mn2–Mn4 pairs at 3.81 Å", "energy_meV_per_magnetic_atom": -14.4}, {"order": "parallel spins", "energy_meV_per_magnetic_atom": 0}]}, "structure": {"cell": {"a": 10.748, "b": 10.671, "c": 7.506, "beta": 90.06}, "sites": [["Sr", "2a", -0.0007, 0, 0.0008], ["Ca", "2a", 0.0064, 0, 0.4929], ["Ca", "2a", 0.4984, 0, 1.0002], ["Ca", "2a", 0.5082, 0, 0.4922], ["Ca", "4b", 0.2495, 0.2543, 0.4922], ["Ca", "4b", 0.2564, 0.2515, 1.0002], ["Mn", "2a", 0.2543, 0, 0.2476], ["Mn", "2a", 0.7512, 0, 0.2473], ["Mn", "2a", 0.7515, 0, 0.7448], ["Mn", "4b", 0.0024, 0.2513, 0.2475], ["Ti", "2a", 0.254, 0, 0.7453], ["Ti", "4b", 0.0025, 0.2512, 0.745], ["O", "2a", 0.2225, 0, 0.0025], ["O", "2a", 0.2923, 0, 0.4914], ["O", "2a", 0.7149, 0, 0.9978], ["O", "2a", 0.7902, 0, 0.4952], ["O", "4b", 0.0389, 0.249, 0.0021], ["O", "4b", 0.1263, 0.376, 0.2881], ["O", "4b", 0.1275, 0.1252, 0.2913], ["O", "4b", 0.1271, 0.1251, 0.7065], ["O", "4b", 0.1285, 0.3777, 0.7073], ["O", "4b", 0.3728, 0.3717, 0.213], ["O", "4b", 0.3718, 0.3741, 0.7781], ["O", "4b", 0.3784, 0.1248, 0.2019], ["O", "4b", 0.3781, 0.1251, 0.7874], ["O", "4b", 0.4663, 0.2456, 0.4912]], "relaxed_in": "r²SCAN+U (U = 1.7 eV on Mn and 1.4 eV on Ti)", "starting_structure": "a calculated one from the Alexandria database"}, "ground_state": {"method": "r²SCAN+U", "program": "dft", "energy_above_hull_meV_per_atom": 22}, "notes_on_the_results": {"notes": ["By their coarse meshes of k-points, the list's energies can be several meV off.", "The magnetic order is undecided, since the lowest states are too close to rank with confidence. One of them has opposed spins and no net moment, and the values are for another. Spins are parallel out to 3.73 Å, and opposed in all of the Mn1–Mn4 pairs at 3.76 Å and in all of the Mn2–Mn4 pairs at 3.77 Å. The pairs that O bridges at over 140° are Mn–O–Mn at 3.73 Å (155°), all parallel; Mn–O–Mn at 3.77 Å (157 to 162°), 4/5 opposed; and Mn–O–Mn at 3.81 Å (160 to 164°), all opposed.", "This is the lowest state found from 37 collinear starts. The list's distances and energies, per Mn, are from rougher runs with fewer k-points, on the structure relaxed from parallel spins. With the two compared states relaxed and with the full k-points, this state lies 17.3 meV per Mn below parallel spins. The gap depends on the order: in r²SCAN+U and on the same k-points, another state, with opposed spins and no net moment, has a gap that is 0.24 eV wider. The list leaves out further states, from −14.0 up."]}}